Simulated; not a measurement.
{"formula": "KScSnF6", "space_group": "P3", "property": "Bader charges", "method": {"name": "r²SCAN, with Bader's analysis of the density", "program": "our DFT code", "known_error": "In our tests on over 100 crystals, our DFT code's and VASP's mean charges of an element differed by 0.01 e in the median, and by about 0.3 e at most, in perchlorates, where our DFT code's match a calculation with all the electrons."}, "notes": ["A Bader charge is not an oxidation state: in a salt it's usually smaller, and in an alloy it also counts how the atoms share the space.", "Our own script averages the atoms' charges, and gives any maximum of the density on a bond between two like atoms of a non-metal or metalloid to those atoms.", "The values leave out spin–orbit coupling.", "The remaining notes are on the crystal's structure and ground state.", "The gap of a halide in r²SCAN is typically 25 to 35% too narrow, by our tests."], "structure": {"cell": {"a": 5.938, "c": 4.707}, "sites": [["K", "1a", 0, 0, 0], ["Sc", "1b", "1/3", "2/3", 0.3819], ["Sn", "1c", "2/3", "1/3", 0.4774], ["F", "3d", 0.1064, 0.7601, 0.5955], ["F", "3d", 0.4526, 0.0156, 0.1655]], "relaxed_in": "r²SCAN", "starting_structure": "a calculated one from the Alexandria database"}, "values": {"mean_charges_e": {"K": 0.91, "Sc": 2.23, "Sn": 1.63, "F": -0.8}, "mean_basin_volumes_Å3": {"K": 19.4, "Sc": 8.3, "Sn": 21.6, "F": 15.7}}, "ground_state": {"method": "r²SCAN", "program": "our DFT code", "energy_above_hull_meV_per_atom": 76, "magnetic_order": "none"}, "run_times": {"this_property": ["Our DFT code, r²SCAN single point with Bader charges (9 atoms, 324 k-points): 23 s on 4 vCPUs (Intel Xeon)."]}}